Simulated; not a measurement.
{"formula": "Co2NiSi", "space_group": "Fm-3m", "property": "relaxed structure and formation energy", "method": {"name": "r²SCAN", "program": "dft", "known_error": "On magnetic metals in our tests, it missed measured formation enthalpies by 0.08 eV per atom and volumes by 2% on average. Its competing phases and elements may have used any of our builds. Put on one zero, their energies agreed within 0.13 meV per atom in nine of ten, but about one magnetic run in fifty ended in another state."}, "notes": ["A learned potential took the relaxation's first steps, and DFT finished it. No distortion of lower symmetry was looked for, except any that an order of spins or orbitals brings, so the crystal may be unstable against one.", "The hull is built from a list of measured and predicted phases of these elements, in the same method. Most of those were relaxed by a learned potential and then loosely by DFT, which in a few left the potential's cell as it was.", "In our tests the cohesive energies of 22 transition metals missed by 0.4 eV per atom on average, and a compound carries its elements' errors in proportion.", "The states at the Fermi level are averaged over about 0.1 eV.", "The formation energy is relative to ferromagnetic fcc Co (lower in r²SCAN than its usual form), ferromagnetic fcc Ni and diamond Si.", "Our list of phases has no other structure of this formula, so none was compared.", "r²SCAN puts the magnetic metals Cr, Fe and Co too low in energy beside many of their compounds, so one that has been made can seem unstable, most of all where that element is among its competing phases. In our tests, the formation energies of CoSb, Co₂P, Zr₂Co, HfCo₂, FeGe, FeSi and Cr₃Si lay about 0.1 to 0.2 eV per atom above measured ones, but those of Pt's alloys with Cr or Fe (CrPt₃, FePt, FePt₃ and Fe₃Pt) lay about as far below.", "r²SCAN can give a metal moments that are too large, or that the real one lacks, and can choose the wrong order."], "structure": {"cell": {"a": 5.535}, "sites": [["Co", "8c", 0.25, 0.25, 0.25], ["Ni", "4a", 0, 0, 0], ["Si", "4b", 0.5, 0.5, 0.5]], "relaxed_in": "r²SCAN", "before_relaxation": {"source": "a calculated one from the Alexandria database", "space_group": "Fm-3m", "cell": {"a": 5.567}, "sites": [["Co", "8c", 0.25, 0.25, 0.25], ["Ni", "4a", 0, 0, 0], ["Si", "4b", 0.5, 0.5, 0.5]]}}, "values": {"formation_energy_eV_per_atom": -0.246, "energy_above_hull_meV_per_atom": 72, "cohesive_energy_eV_per_atom": 4.94, "band_gap_eV": 0.0, "states_at_fermi_level_per_eV_per_atom": 0.95, "unenhanced_sommerfeld_coefficient_mJ_per_K2_per_mol_of_atoms": 2.25, "density_g_per_cm3": 8.01, "volume_Å3_per_atom": 10.6, "magnetic_order": "ferromagnetic", "kind_of_order_is_decided_in_this_method": true, "net_moment_μB_per_formula_unit": 3.27, "dimensions_of_bonding": 3, "is_polar": false, "nearest_neighbours_Å": {"Co–Ni": 2.4, "Co–Si": 2.4}, "neighbours": {"Co": "4 Ni at 2.40 Å, 4 Si at 2.40 Å and 6 Co at 2.77 Å", "Ni": "8 Co at 2.40 Å and 6 Si at 2.77 Å", "Si": "8 Co at 2.40 Å and 6 Ni at 2.77 Å"}, "shortest_distances_of_other_pairs_Å": {"Ni–Ni": 3.91, "Si–Si": 3.91}, "lowest_mixture_of_other_formulas": [{"formula": "Co3Si", "space_group": "Fm-3m", "share_of_atoms": 0.5, "formation_energy_eV_per_atom": -0.24, "structure_is_by_analogy": true}, {"formula": "Ni2Si", "space_group": "Pnma", "share_of_atoms": 0.375, "formation_energy_eV_per_atom": -0.529, "structure_is_from": "the Materials Project"}, {"formula": "Co", "share_of_atoms": 0.125}], "energy_above_that_mixture_meV_per_atom": 72}, "notes_on_the_results": {"notes": ["The relaxed crystal is itself among the listed phases, one built by analogy."]}, "run_times": {"relaxation_and_ground_state": ["The learned potential PET-OMat, first guess at the structure, which DFT may not use (4 atoms): 8 s on 4 vCPUs (Intel Xeon).", "r²SCAN single point, 12 runs: from 4 s (4 atoms, 6×6×6 k-mesh, spin-polarised) to 35 s (8 atoms, 972 k-points, spin-polarised) on 4 vCPUs, summing to 2.6 min.", "r²SCAN single point (16 atoms, 256 k-points, spin-polarised, light settings): 12 s on 16 vCPUs (Intel Xeon).", "r²SCAN relaxation (4 atoms, 1,024 k-points, spin-polarised, 5 steps): 7 s on 4 vCPUs (Intel Xeon).", "r²SCAN relaxation, 2 runs (spin-polarised): 9 s (4 atoms, 17×17×17 k-mesh, 5 steps) and 10 s (8 atoms, 490 k-points, 7 steps) on 16 vCPUs (AMD EPYC).", "r²SCAN single point with band energies, 3 runs (4 atoms, 17×17×17 k-mesh, spin-polarised): from 15 s (bands at 27 k-points) to 16 s (bands at 15 k-points) on 4 vCPUs (Intel Xeon), summing to 47 s.", "Together these used 23 vCPU-minutes."]}}